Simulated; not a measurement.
{"formula": "InPO4", "space_group": "Cmcm", "property": "point defect", "of": {"defect": "Zr on In's site"}, "method": {"name": "HSE06 supercell at one k-point, with the atoms held where r²SCAN left them after a search in PBEsol, and corrected for its size", "program": "VASP 6.6.1, with our DFT code for the band gap and the permittivities, and pydefect 0.10.1 for the correction", "known_error": "Twenty donors' levels were 0.13 eV from measured ones on average, but the eight deeper than 0.1 eV were 0.3 off and the worst 1.2."}, "notes": ["Charges from +1 to −1 were calculated, in a supercell of 96 atoms whose images lie 10.7 Å apart. There, at one mean-value k-point, away from Γ, VASP relaxed eleven defect structures with PBEsol, and then, with r²SCAN, the best at each charge that the defect held. A relaxation stops, often at its first step in the second functional, once it is predicted to gain under 4 meV more in the first or 8 meV in the second, and that gain is counted. One that runs out of steps may have up to 50 meV left. The size correction (after Kumagai and Oba) uses a static permittivity of 6.1 to 11.8 by axis.", "Only the nearest neighbours are listed, so longer bonds may be left out.", "The remaining notes are on the crystal's structure and ground state.", "The gap in r²SCAN is typically 20 to 30% too narrow, by our tests."], "caution": "Some of these results are doubtful; see the notes after them.", "values": {"host_band_gap_eV": 4.46, "stable_charges": [1, 0], "further_charges_may_be_stable": true, "transition_levels": [{"charges": "+1/0", "above_valence_band_eV": null, "below_conduction_band_eV": null}]}, "structure": {"cell": {"a": 5.334, "b": 8.029, "c": 6.813}, "sites": [["In", "4a", 0, 0, 0], ["P", "4c", 0, 0.3528, 0.25], ["O", "8f", 0, 0.2537, 0.0609], ["O", "8g", 0.239, 0.4666, 0.25]], "relaxed_in": "r²SCAN", "starting_structure": "a measured one from the Crystallography Open Database"}, "ground_state": {"method": "r²SCAN", "program": "our DFT code", "energy_above_hull_meV_per_atom": 0, "magnetic_order": "none"}, "notes_on_the_results": {"notes": ["VASP then ran HSE06 on two of the defect's structures and on the perfect cell, with the atoms held. Those are the states that were stable in r²SCAN or might become so, with any other spin that lay lowest in PBEsol but that neither of the two could hold, and the hybrid hasn't tested any other charge. The valence-band top is the perfect cell's highest level, moved by r²SCAN's step from its k-point to the true top, and the gap of 4.5 eV is HSE06's by our DFT code.", "As the Fermi level rises through the gap, the defect's charge goes from +1 to 0. (+1/0) isn't settled: at a charge of 0, the study in r²SCAN, with self-interaction taken out, traps its electron, and the hybrid binds it less than that study does, and by under 0.6 eV if at all, on a structure from that study. It isn't known whether the defect can turn negative.", "Counting from the valence-band top, the study from r²SCAN's energies, in the same gap, has (+1/0) at 3.58 eV. That study's energy at a charge of 0 isn't plain r²SCAN's, whose self-interaction tends to spread a carrier. The trapped electron's energy is taken from its orbital, as calculated in the same structure without that carrier.", "At a charge of +1, it has 6 O at 2.04 to 2.17 Å, where In had 6 O at 2.08 to 2.22 Å.", "With self-interaction taken out, the study in r²SCAN traps an electron 0.88 eV from the conduction-band bottom, at a charge of 0. Methods can differ by half an eV or more on such a carrier, even on one structure.", "Where Zr has a partly filled d or f shell, its levels are less sure, since its structures and spins come from semilocal functionals, and a hybrid too can misplace such a shell. At a charge of −1 the extra electrons spread widely from each of the search's usual starting structures that settled in PBEsol, whose conduction band lies too low. So four distorted starting structures were relaxed again at a k-point where that band lies 0.53 eV higher. The lowest structure that kept those electrons localised was relaxed in r²SCAN at the usual k-point, and kept them there too.", "These further numbers aren't settled. A state at a charge of 0 isn't counted, since a carrier is bound less than in r²SCAN with its self-interaction taken out. If it is counted, then by HSE06's own states, at +1 and 0, (+1/0) lies 0.09 eV below the conduction-band bottom.", "No starting structure put a second electron into the first one's distortion, so a state with two may lie lower than any here, which would deepen its level or add one.", "HSE06 often makes so wide a gap too narrow, by a few tenths of an eV or, in the widest, by over 2 eV, so levels may lie further from one edge or both than is given, and one just inside the true gap may be missed."]}, "run_times": {"this_property": ["Our DFT code, r²SCAN single point (12 atoms, 60 k-points): 4 s on 4 vCPUs (AMD EPYC).", "Our DFT code, HSE06 single point with band energies (12 atoms, 48 k-points, bands at 1 k-point): 19 s on 16 vCPUs (AMD EPYC).", "Our DFT code, r²SCAN single point with band energies (12 atoms, 180 k-points, bands at 4 k-points): 6 s on 4 vCPUs (AMD EPYC).", "Our DFT code, r²SCAN DFPT Γ-point phonons, permittivity and Born charges with their ground state (12 atoms, 60 k-points, further k-points of its own for the field's response): 15 s on 16 vCPUs (AMD EPYC).", "pydefect, finite-size charge corrections, 18 runs: 2 to 5 s each on 4 vCPUs (AMD EPYC), summing to 47 s.", "Its runs, timed or not, include those on the perfect crystal, and the semilocal search for the defect's structures."]}}